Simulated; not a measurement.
{"formula": "In2Ga4O9", "space_group": "P-3c1", "property": "lattice thermal conductivity", "of": {"temperature_K": 300}, "method": {"name": "the phonons' Boltzmann equation with three-phonon, four-phonon and isotope scattering, and wave-like tunnelling between branches, on forces from r²SCAN", "program": "The DFT code, phono3py 4.13 and FourPhonon 1.3, with our own scripts for the force constants", "known_error": "In our test of r²SCAN near 300 K on 44 crystals that are bonded in three dimensions, it lay typically 13% above single crystals' measured values and 50% above polycrystals', and one in ten was off by a factor of 2."}, "notes": ["In and Ga are ordered here on sites with like surroundings, over which a real sample may mix them at random. The conductivity is the ordered model's. Scattering by disorder is left out, so the disordered alloy's may be several times lower, above all where it mixes unlike masses.", "The conductivity is a mean over directions, for the perfect lattice as it is at 0 K, whether or not that survives to this temperature.", "The force constants were fitted to the forces in 48 randomly displaced supercells, with Born charges found by perturbation theory with r²SCAN.", "The strongest bonds set the cubic forces' share, which says little of a loosely held atom.", "The carriers' medians are weighted by the heat that each mode carries, and that of the free path needn't be the product of the other two. These medians follow whichever modes still carry the heat, so more scattering can raise them.", "Branches are counted from the lowest at each wavevector.", "The phonons' mesh has 147 wavevectors, and a listed mode's share of the heat is that of all its equivalent wavevectors together. The modes nearest Γ also stand for the longer waves that the mesh misses, so their shares, and those of the lowest frequencies, depend on the mesh.", "Tunnelling between branches is in the conductivity, and is left out of the shares of the heat and of the medians.", "The grains' walls are taken to scatter every phonon. The values by axis within one grain have the bulk crystal's tunnelling.", "An element's sites are numbered in the order in which the structure lists them.", "Wavevectors q are in the reciprocal axes of the conventional cell.", "The remaining notes are on the crystal's structure and ground state.", "The gap in r²SCAN is typically 20 to 30% too narrow, by our tests."], "values": {"conductivity_W_per_m_K": 7.2, "conductivity_by_axis_W_per_m_K": {"a": 6.3, "b": 6.3, "c": 8.8}, "isotopically_pure_conductivity_W_per_m_K": 7.2, "conductivity_in_100_nm_grains_W_per_m_K": 4.7, "conductivity_by_axis_within_one_100_nm_grain_W_per_m_K": {"a": 4.6, "b": 4.6, "c": 4.9}, "frequency_below_which_heat_is_carried_in_100_nm_grains_cm-1": {"50%": 85, "90%": 210}, "percent_of_heat_by_the_lowest_three_branches_in_100_nm_grains": 43, "lattice_thermal_diffusivity_mm2_per_s": 2.4, "isochoric_heat_capacity_MJ_per_m3_K": 2.98, "heat_carriers": {"median_free_path_nm": 43, "median_speed_km_per_s": 3.3, "median_lifetime_ps": 11, "percent_of_heat_capacity_that_carries_half_the_heat": 0.61}, "frequency_below_which_heat_is_carried_cm-1": {"50%": 71, "90%": 164}, "percent_of_heat_by_frequency_cm-1": {"0 to 50": 21, "50 to 75": 35, "75 to 100": 21, "100 to 125": 8, "125 to 150": 5, "150 to 175": 2, "175 to 200": 2, "200 to 225": 2, "225 to 250": 1, "over 250": 5}, "percent_of_heat_by_branch": {"1": 15, "2": 26, "3": 6, "4": 10, "5": 20, "6": 2, "7 to 90": 21}, "modes_that_carry_the_most_heat": [{"branch": 5, "at": "q = (0, 0, 1/3)", "equivalent_wavevectors": 2, "frequency_cm-1": 54, "speed_km_per_s": 6.6, "lifetime_ps": 62, "percent_of_heat": 11.9}, {"branch": 2, "at": "q = (1/7, 0, 0)", "equivalent_wavevectors": 6, "frequency_cm-1": 39, "speed_km_per_s": 3.7, "lifetime_ps": 35, "percent_of_heat": 7.8}, {"branch": 2, "at": "q = (1/7, 0, 1/3)", "equivalent_wavevectors": 6, "frequency_cm-1": 48, "speed_km_per_s": 3.7, "lifetime_ps": 30, "percent_of_heat": 5.3}, {"branch": 2, "at": "q = (0, 1/7, 1/3)", "equivalent_wavevectors": 6, "frequency_cm-1": 51, "speed_km_per_s": 3.7, "lifetime_ps": 27, "percent_of_heat": 5.0}, {"branch": 5, "at": "q = (1/7, 0, 1/3)", "equivalent_wavevectors": 6, "frequency_cm-1": 91, "speed_km_per_s": 5.7, "lifetime_ps": 8.6, "percent_of_heat": 3.6}, {"branch": 1, "at": "q = (0, 1/7, 1/3)", "equivalent_wavevectors": 6, "frequency_cm-1": 50, "speed_km_per_s": 3.2, "lifetime_ps": 27, "percent_of_heat": 3.5}, {"branch": 5, "at": "q = (0, 1/7, 1/3)", "equivalent_wavevectors": 6, "frequency_cm-1": 86, "speed_km_per_s": 6.0, "lifetime_ps": 7.3, "percent_of_heat": 3.4}, {"branch": 1, "at": "q = (1/7, 0, 0)", "equivalent_wavevectors": 6, "frequency_cm-1": 34, "speed_km_per_s": 3.1, "lifetime_ps": 18, "percent_of_heat": 3.0}], "heat_capacity_weighted_anharmonic_linewidth_percent_of_frequency": 2.3, "cubic_forces_at_classical_thermal_displacements_percent_of_harmonic": 14, "four_phonon_percent_of_heat_carrying_phonons_scattering": 7, "tunnelling_percent_of_conductivity": 10}, "structure": {"cell": {"a": 5.158, "c": 13.838}, "sites": [["In", "4c", 0, 0, 0.1397], ["Ga", "4d", "1/3", "2/3", 0.019], ["Ga", "4d", "1/3", "2/3", 0.3108], ["O", "6f", 0.6785, 0, 0.25], ["O", "12g", 0.0295, 0.3876, 0.419]], "relaxed_in": "r²SCAN", "starting_structure": "a calculated one from the Alexandria database"}, "ground_state": {"method": "r²SCAN", "program": "dft", "energy_above_hull_meV_per_atom": 51, "magnetic_order": "none"}, "notes_on_the_results": {"notes": ["The conductivity would be 7% higher without four-phonon scattering, and unchanged in the relaxation-time approximation.", "Our own correction for the longest sound waves, which phono3py's mesh samples poorly, gives 17% of the conductivity.", "Tunnelling isn't calculated again for the mean values without four-phonon scattering, with one isotope of each element and in grains, but is held at 0.72 W/(m K).", "By the fitted force constants, the lowest optical mode at Γ is 77 cm⁻¹, moving the atoms mostly perpendicular to c, with 43% of its kinetic energy on Ga (41% on Ga2), 39% on In and 18% on O (12% on O1); and the lowest mode of the waves that double the cell, at A, is 39 cm⁻¹, moving the atoms mostly perpendicular to c, with 43% of its kinetic energy on Ga (22% on Ga2 and 21% on Ga1), 36% on In and 21% on O (14% on O2). Under 40 cm⁻¹ the fit can be off by tens of cm⁻¹, and can hide a weak instability.", "A separate calculation of its harmonic spectrum, by frozen waves, found no imaginary mode at its own wavevectors."]}, "run_times": {"this_property": ["Drawing of randomly displaced supercells: 3 s on 4 vCPUs (Intel Xeon).", "r²SCAN single point, 52 runs: from 10 s (90 atoms, 3 k-points) to 75 s (150 atoms, 2×2×2 k-mesh) on 16 vCPUs (AMD EPYC), summing to 18 min.", "r²SCAN DFPT permittivity and Born charges with their ground state (30 atoms, 54 k-points, further k-points of its own for the field's response): 41 s on 16 vCPUs (AMD EPYC).", "phono3py and FourPhonon, phonon Boltzmann transport with three-phonon scattering and randomly sampled four-phonon processes, after a fit of force constants to given forces (30 atoms, 147 three-phonon q-points): 4.0 min on 16 vCPUs (AMD EPYC).", "Together these used 6.0 vCPU-hours."]}}